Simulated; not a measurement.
{"pair": "Cr–La", "atomic_numbers": [24, 57], "series": ["Short-range repulsion between Cr and another atom", "Short-range repulsion between La and another atom"], "about": "The energy of two neutral atoms as they're pushed together, over that of the separate atoms in the same method. It sets how an ion scatters and slows in plasma etching, sputtering and implantation. Each value is that of the lowest electronic state found with the nuclei at rest. A real collision can be too fast to stay in that state, and can eject electrons, and in a solid the neighbours change the last few eV.", "method": "All-electron calculations in PySCF, spin-unrestricted, with scalar relativity (spin-free X2C), Gaussian nuclei, density fitting and no spin–orbit coupling. The basis is Dyall's uncontracted all-electron triple-zeta one, to which we added even-tempered diffuse functions, and d and f functions in its gaps. It has no counterpoise correction. Of the functionals, r²SCAN is the main one, and only ωB97M-V has a term for dispersion.", "search": "At each distance r²SCAN searched the spins and the numbers of filled σ, π, δ and φ orbitals, in the like double-zeta basis, with real orbitals and the symmetry C2v. It moved one electron at a time, tried the neighbouring distances' configurations and orbitals, and tried opposite spins on the two atoms. The other methods ranked up to twelve of its configurations within 2 eV of its lowest, in that basis. Its own lowest few and each of theirs were then run in the triple-zeta basis, where each method gives its lowest. They all start from r²SCAN's orbitals, so they can miss a state that it puts higher or lacks, as where Hartree–Fock would part the two spins further, or slide into another of the same symmetry. No solution's stability was tested, so one may be a saddle point, and too high. For each free atom, up to eight within 2 eV were run in every method. A d-block atom was also run from every high-spin filling of its s and d orbitals, and of their hybrids. Under about 100 eV, Hartree–Fock then made a like search of its own for the pair, and gives the lower of its two results. MP2 and CCSD(T) weren't run on that search's states.", "correlated_methods": "CCSD(T) is unrestricted MP2 in the triple-zeta basis, plus the difference between CCSD(T) and MP2 in the double-zeta one, without its highest empty orbitals. For the pair it's the lowest over the configurations that are lowest in r²SCAN, ωB97M-V or MP2. A run with an amplitude over 0.6 has broken down, and isn't counted, for the pair or for an atom. CCSD(T) also needs the same Hartree–Fock determinant in both bases. So under 100 eV it isn't given where a jump in the difference between their MP2 correlation energies suggests otherwise, as at about 0.2% of points. MP2 and CCSD(T) correlate the outer 35 of the 81 electrons, and are given only at distances where a gap still lies between those and the rest. In MP2 tests of four heavy pairs that freeze shallow shells, that raised the repulsion by up to 4% at 20 to 110 eV, and by up to 16% at a few eV.", "formulas": "ZBL, Kr–C and Molière aren't calculations of this pair. They're the general screened Coulomb formulas that simulators of sputtering and implantation use, with the last two on Firsov's screening length, as in SDTrimSP's manual (Mutzke et al., report IPP 2019-02).", "numerical_checks": "A sample of 89 pairs was searched again, about twice as widely. Atoms with open d shells are the hardest to search, and there is one such atom in 39 of those pairs, and two in 14. Of the sample's 1845 distances, the second search was over 0.05 eV lower at 5 (at worst by 0.08 eV, for Mg–La at 2.2 Å, or 4% of its energy of 2.11 eV), and the first at 4 (at worst by 0.12 eV, for Br–Zr at 2 Å, or 7.1% of its energy of -1.67 eV). At 24 test geometries of 12 pairs, a much finer grid, exact integrals on the same density, and dropping fewer nearly dependent functions each moved r²SCAN's repulsion by at most 0.004 eV, and at most 0.7%.", "lab_check": "This sort of pair hasn't been checked against measurements, which we have only for pairs of noble gases. Pairs of noble gases missed our check against 26 curves of 14 pairs, which were fitted to the scattering of fast beams between 1954 and 1974, and mostly come from one review (Leonas, Sov. Phys. Usp. 15, 266 (1973)). At the middles of those curves, from 0.4 to 78 eV, r²SCAN's closest approach is off by a mean 5.4% (the mark was 5%, the signed mean is +3.7% and the worst 13%), CCSD(T)'s by 5.4% and the ZBL formula's by 9.7%. In its changes between pairs, of a mean 0.61 Å, r²SCAN is off by 21% (the mark was a third), with the right sign in 219 of the 222 over 0.1 Å.", "doubts": ["CCSD(T) puts the free La atom's configuration that is lowest in r²SCAN 0.5 eV over another. So the two methods' curves end in unlike atoms, and r²SCAN's last few eV are less sure, as are the formulas' errors against them.", "Some of these results are doubtful; see the notes after them."], "free_atoms_in_r²SCAN": {"Cr": {"spin": 6, "highest_filled_level_eV": -3.82}, "La": {"spin": 3, "highest_filled_level_eV": -2.94, "spin_in_other_methods": {"LDA": 1, "PBE0": 1, "ωB97M-V": 1, "MP2": 1, "CCSD(T)": 1}}}, "energies_eV": [{"distance_Å": 0.3, "r²SCAN": 8384.0, "LDA": 8361.6, "PBE0": 8379.8, "ωB97M-V": 8383.8, "Hartree–Fock": 8398.5, "ZBL": 8692.2, "Kr–C": 8330.3, "Molière": 8771.9}, {"distance_Å": 0.35, "r²SCAN": 5659.9, "LDA": 5638.9, "PBE0": 5656.6, "ωB97M-V": 5660.2, "Hartree–Fock": 5677.6, "ZBL": 5845.0, "Kr–C": 5602.0, "Molière": 6161.4}, {"distance_Å": 0.4, "r²SCAN": 3975.5, "LDA": 3957.7, "PBE0": 3973.7, "ωB97M-V": 3977.2, "Hartree–Fock": 3995.0, "MP2": 3984.8, "CCSD(T)": 3986.7, "ZBL": 4066.7, "Kr–C": 3888.5, "Molière": 4464.9}, {"distance_Å": 0.45, "r²SCAN": 2842.1, "LDA": 2827.3, "PBE0": 2840.5, "ωB97M-V": 2843.2, "Hartree–Fock": 2858.7, "MP2": 2849.8, "CCSD(T)": 2851.3, "ZBL": 2907.8, "Kr–C": 2768.8, "Molière": 3308.4}, {"distance_Å": 0.5, "r²SCAN": 2031.9, "LDA": 2019.6, "PBE0": 2030.4, "ωB97M-V": 2032.9, "Hartree–Fock": 2045.0, "MP2": 2037.5, "CCSD(T)": 2038.8, "ZBL": 2126.0, "Kr–C": 2013.8, "Molière": 2492.1}, {"distance_Å": 0.6, "r²SCAN": 1089.8, "LDA": 1080.7, "PBE0": 1089.4, "ωB97M-V": 1091.1, "Hartree–Fock": 1102.5, "MP2": 1094.1, "CCSD(T)": 1095.9, "ZBL": 1197.3, "Kr–C": 1121.0, "Molière": 1463.9}, {"distance_Å": 0.7, "r²SCAN": 634.5, "LDA": 626.9, "PBE0": 634.9, "ωB97M-V": 636.1, "Hartree–Fock": 648.6, "MP2": 638.0, "CCSD(T)": 640.7, "ZBL": 710.6, "Kr–C": 657.7, "Molière": 887.7}, {"distance_Å": 0.8, "r²SCAN": 388.7, "LDA": 382.1, "PBE0": 389.5, "ωB97M-V": 390.4, "Hartree–Fock": 403.9, "MP2": 390.9, "CCSD(T)": 394.4, "ZBL": 438.4, "Kr–C": 401.2, "Molière": 550.3}, {"distance_Å": 0.9, "r²SCAN": 235.8, "LDA": 229.9, "PBE0": 236.8, "ωB97M-V": 237.5, "Hartree–Fock": 251.5, "MP2": 236.5, "CCSD(T)": 240.7, "ZBL": 278.8, "Kr–C": 251.9, "Molière": 346.7}, {"distance_Å": 1.0, "r²SCAN": 142.9, "LDA": 137.9, "PBE0": 144.0, "ωB97M-V": 144.3, "Hartree–Fock": 157.4, "MP2": 142.8, "CCSD(T)": 146.9, "ZBL": 181.9, "Kr–C": 161.6, "Molière": 221.2}, {"distance_Å": 1.1, "r²SCAN": 88.53, "LDA": 84.07, "PBE0": 89.57, "ωB97M-V": 89.69, "Hartree–Fock": 101.7, "MP2": 88.08, "CCSD(T)": 91.8, "ZBL": 121.2, "Kr–C": 105.4, "Molière": 142.6}, {"distance_Å": 1.2, "r²SCAN": 55.53, "LDA": 51.48, "PBE0": 56.41, "ωB97M-V": 56.42, "Hartree–Fock": 67.83, "MP2": 54.47, "CCSD(T)": 58.18, "ZBL": 82.31, "Kr–C": 69.64, "Molière": 92.65}, {"distance_Å": 1.3, "r²SCAN": 33.99, "LDA": 30.24, "PBE0": 34.8, "ωB97M-V": 34.73, "Hartree–Fock": 45.55, "MP2": 32.3, "CCSD(T)": 36.15, "ZBL": 56.89, "Kr–C": 46.47, "Molière": 60.63}, {"distance_Å": 1.4, "r²SCAN": 20.38, "LDA": 16.89, "PBE0": 21.15, "ωB97M-V": 21.06, "Hartree–Fock": 30.85, "MP2": 18.5, "CCSD(T)": 22.27, "ZBL": 39.95, "Kr–C": 31.25, "Molière": 39.91}, {"distance_Å": 1.5, "r²SCAN": 11.75, "LDA": 8.478, "PBE0": 12.51, "ωB97M-V": 12.42, "Hartree–Fock": 21.39, "MP2": 8.62, "CCSD(T)": 13.14, "ZBL": 28.46, "Kr–C": 21.15, "Molière": 26.41}, {"distance_Å": 1.6, "r²SCAN": 6.371, "LDA": 3.288, "PBE0": 7.031, "ωB97M-V": 7.02, "Hartree–Fock": 15.13, "MP2": 4.277, "CCSD(T)": 7.688, "ZBL": 20.55, "Kr–C": 14.39, "Molière": 17.55}, {"distance_Å": 1.8, "r²SCAN": 0.806, "LDA": -1.829, "PBE0": 1.353, "ωB97M-V": 1.354, "Hartree–Fock": 7.687, "MP2": 1.52, "CCSD(T)": 1.7, "ZBL": 11.1, "Kr–C": 6.749, "Molière": 7.843}, {"distance_Å": 2.0, "r²SCAN": -0.927, "LDA": -3.191, "PBE0": -0.393, "ωB97M-V": -0.336, "Hartree–Fock": 4.097, "MP2": 0.703, "CCSD(T)": -0.341, "ZBL": 6.234, "Kr–C": 3.209, "Molière": 3.548}, {"distance_Å": 2.2, "r²SCAN": -1.303, "LDA": -3.067, "PBE0": -0.845, "ωB97M-V": -0.718, "Hartree–Fock": 2.374, "MP2": 0.133, "CCSD(T)": -0.831, "ZBL": 3.612, "Kr–C": 1.541, "Molière": 1.621}], "closest_approach": {"about": "The turning point of a head-on collision with that energy in the centre-of-mass frame, by interpolating each method's energies.", "values": [{"energy_eV": 1, "distance_Å": {"r²SCAN": 1.787, "LDA": 1.664, "PBE0": 1.826, "ωB97M-V": 1.826, "MP2": 1.916, "CCSD(T)": 1.846, "ZBL": 2.706, "Kr–C": 2.319, "Molière": 2.324}, "formulas'_errors_in_%_of_r²SCAN's_distance": {"ZBL": 51.4, "Kr–C": 29.8, "Molière": 30.1}, "of_the_methods_but_Hartree–Fock": {"spread_in_%_of_r²SCAN's_distance": 14.1, "against_ZBL": "all stop the atoms closer together"}}, {"energy_eV": 3, "distance_Å": {"r²SCAN": 1.694, "LDA": 1.607, "PBE0": 1.715, "ωB97M-V": 1.715, "Hartree–Fock": 2.111, "MP2": 1.661, "CCSD(T)": 1.735, "ZBL": 2.27, "Kr–C": 2.018, "Molière": 2.043}, "formulas'_errors_in_%_of_r²SCAN's_distance": {"ZBL": 34.0, "Kr–C": 19.2, "Molière": 20.6}, "of_the_methods_but_Hartree–Fock": {"spread_in_%_of_r²SCAN's_distance": 7.6, "against_ZBL": "all stop the atoms closer together"}}, {"energy_eV": 10, "distance_Å": {"r²SCAN": 1.528, "LDA": 1.478, "PBE0": 1.54, "ωB97M-V": 1.54, "Hartree–Fock": 1.721, "MP2": 1.48, "CCSD(T)": 1.552, "ZBL": 1.835, "Kr–C": 1.696, "Molière": 1.739}, "formulas'_errors_in_%_of_r²SCAN's_distance": {"ZBL": 20.1, "Kr–C": 11.0, "Molière": 13.8}, "of_the_methods_but_Hartree–Fock": {"spread_in_%_of_r²SCAN's_distance": 4.9, "against_ZBL": "all stop the atoms closer together"}}, {"energy_eV": 30, "distance_Å": {"r²SCAN": 1.325, "LDA": 1.301, "PBE0": 1.33, "ωB97M-V": 1.33, "Hartree–Fock": 1.407, "MP2": 1.314, "CCSD(T)": 1.339, "ZBL": 1.484, "Kr–C": 1.41, "Molière": 1.469}, "formulas'_errors_in_%_of_r²SCAN's_distance": {"ZBL": 12.0, "Kr–C": 6.4, "Molière": 10.9}, "of_the_methods_but_Hartree–Fock": {"spread_in_%_of_r²SCAN's_distance": 2.8, "against_ZBL": "all stop the atoms closer together"}}, {"energy_eV": 100, "distance_Å": {"r²SCAN": 1.074, "LDA": 1.065, "PBE0": 1.076, "ωB97M-V": 1.077, "Hartree–Fock": 1.104, "MP2": 1.074, "CCSD(T)": 1.082, "ZBL": 1.149, "Kr–C": 1.113, "Molière": 1.182}, "formulas'_errors_in_%_of_r²SCAN's_distance": {"ZBL": 7.0, "Kr–C": 3.6, "Molière": 10.0}, "of_the_methods_but_Hartree–Fock": {"spread_in_%_of_r²SCAN's_distance": 1.6, "against_ZBL": "all stop the atoms closer together"}}, {"energy_eV": 300, "distance_Å": {"r²SCAN": 0.852, "LDA": 0.848, "PBE0": 0.853, "ωB97M-V": 0.853, "Hartree–Fock": 0.863, "MP2": 0.853, "CCSD(T)": 0.855, "ZBL": 0.883, "Kr–C": 0.862, "Molière": 0.932}, "formulas'_errors_in_%_of_r²SCAN's_distance": {"ZBL": 3.7, "Kr–C": 1.2, "Molière": 9.4}, "of_the_methods_but_Hartree–Fock": {"spread_in_%_of_r²SCAN's_distance": 0.9, "against_ZBL": "all stop the atoms closer together"}}, {"energy_eV": 1000, "distance_Å": {"r²SCAN": 0.615, "LDA": 0.614, "PBE0": 0.615, "ωB97M-V": 0.615, "Hartree–Fock": 0.617, "MP2": 0.616, "CCSD(T)": 0.616, "ZBL": 0.634, "Kr–C": 0.621, "Molière": 0.676}, "formulas'_errors_in_%_of_r²SCAN's_distance": {"ZBL": 3.0, "Kr–C": 0.9, "Molière": 9.9}, "of_the_methods_but_Hartree–Fock": {"spread_in_%_of_r²SCAN's_distance": 0.4, "against_ZBL": "all stop the atoms closer together"}}, {"energy_eV": 3000, "distance_Å": {"r²SCAN": 0.4419, "LDA": 0.4411, "PBE0": 0.4418, "ωB97M-V": 0.442, "Hartree–Fock": 0.4428, "MP2": 0.4423, "CCSD(T)": 0.4424, "ZBL": 0.4452, "Kr–C": 0.4379, "Molière": 0.467}, "formulas'_errors_in_%_of_r²SCAN's_distance": {"ZBL": 0.7, "Kr–C": -0.9, "Molière": 5.7}, "of_the_methods_but_Hartree–Fock": {"spread_in_%_of_r²SCAN's_distance": 0.3, "against_ZBL": "all stop the atoms closer together"}}]}, "momentum_transfer_cross_section": {"about": "The classical scattering integral of 1 − cos θ over the impact area, at that energy in the centre-of-mass frame, by our own quadrature. A calculated curve counts only where it's positive, so the pair's attraction is left out. The nuclear stopping is the energy that the moving atom loses to one at rest, integrated over the impact area, and so is that area times half its loss in a head-on collision. It's for the elements' mean masses, and leaves out electronic stopping.", "values": [{"energy_eV": 100, "area_Å²": {"r²SCAN": 4.17, "LDA": 4.09, "PBE0": 4.19, "ωB97M-V": 4.19, "MP2": 4.15, "CCSD(T)": 4.24, "ZBL": 4.84, "Kr–C": 4.5, "Molière": 5.01}, "formulas'_errors_in_%_of_r²SCAN's_area": {"ZBL": 15.9, "Kr–C": 7.8, "Molière": 20.0}, "nuclear_stopping": {"Cr on La": {"energy_in_the_laboratory_eV": 137, "eV_Å²": {"r²SCAN": 227.0, "ZBL": 264.0}}, "La on Cr": {"energy_in_the_laboratory_eV": 367, "eV_Å²": {"r²SCAN": 608.0, "ZBL": 704.0}}}}, {"energy_eV": 300, "area_Å²": {"r²SCAN": 2.69, "LDA": 2.66, "PBE0": 2.69, "ωB97M-V": 2.69, "MP2": 2.69, "CCSD(T)": 2.71, "ZBL": 2.93, "Kr–C": 2.79, "Molière": 3.22}, "formulas'_errors_in_%_of_r²SCAN's_area": {"ZBL": 9.2, "Kr–C": 3.7, "Molière": 19.7}, "nuclear_stopping": {"Cr on La": {"energy_in_the_laboratory_eV": 412, "eV_Å²": {"r²SCAN": 439.0, "ZBL": 479.0}}, "La on Cr": {"energy_in_the_laboratory_eV": 1101, "eV_Å²": {"r²SCAN": 1170.0, "ZBL": 1280.0}}}}, {"energy_eV": 1000, "area_Å²": {"r²SCAN": 1.48, "LDA": 1.47, "PBE0": 1.48, "ωB97M-V": 1.48, "MP2": 1.49, "CCSD(T)": 1.49, "ZBL": 1.57, "Kr–C": 1.5, "Molière": 1.78}, "formulas'_errors_in_%_of_r²SCAN's_area": {"ZBL": 5.9, "Kr–C": 1.5, "Molière": 20.3}, "nuclear_stopping": {"Cr on La": {"energy_in_the_laboratory_eV": 1374, "eV_Å²": {"r²SCAN": 806.0, "ZBL": 853.0}}, "La on Cr": {"energy_in_the_laboratory_eV": 3671, "eV_Å²": {"r²SCAN": 2150.0, "ZBL": 2280.0}}}}, {"energy_eV": 3000, "area_Å²": {"r²SCAN": 0.782, "LDA": 0.78, "PBE0": 0.782, "ωB97M-V": 0.782, "MP2": 0.784, "CCSD(T)": 0.784, "ZBL": 0.808, "Kr–C": 0.78, "Molière": 0.911}, "formulas'_errors_in_%_of_r²SCAN's_area": {"ZBL": 3.3, "Kr–C": -0.3, "Molière": 16.4}, "nuclear_stopping": {"Cr on La": {"energy_in_the_laboratory_eV": 4123, "eV_Å²": {"r²SCAN": 1280.0, "ZBL": 1320.0}}, "La on Cr": {"energy_in_the_laboratory_eV": 11014, "eV_Å²": {"r²SCAN": 3420.0, "ZBL": 3530.0}}}}]}, "electronic_states": {"about": "In r²SCAN. The screening is the energy as a share of the bare nuclei's repulsion. The spin is the excess of electrons with one spin over those with the other, or 2S. Where S² is well over S(S + 1), the determinant mixes several spin states, and its spin needn't be the true ground state's. Other methods' spins are given where their lowest configuration's differs. A dipole is positive if the second atom's end is. The next configuration's energy is over the lowest's, and is given only where one that was run lies within 1 eV. It has to differ in its numbers of σ, π, δ or φ electrons, or of doubly filled orbitals.", "values": [{"distance_Å": 0.3, "screening": 0.128, "electrons": "32 σ, 32 π, 13 δ, 4 φ", "spin": 1, "S²": 0.75, "highest_filled_level_eV": -3.86, "dipole_D": 2.09, "starts_tried": 14}, {"distance_Å": 0.35, "screening": 0.101, "electrons": "32 σ, 33 π, 12 δ, 4 φ", "spin": 1, "S²": 0.75, "highest_filled_level_eV": -4.82, "dipole_D": 1.6, "starts_tried": 16}, {"distance_Å": 0.4, "screening": 0.0807, "electrons": "31 σ, 36 π, 12 δ, 2 φ", "spin": 1, "S²": 1.76, "highest_filled_level_eV": -5.41, "dipole_D": -2.16, "spin_in_other_methods": {"LDA": 3, "PBE0": 3, "ωB97M-V": 3, "Hartree–Fock": 3, "MP2": 3, "CCSD(T)": 3}, "next_configuration_eV": 0.96, "starts_tried": 23}, {"distance_Å": 0.45, "screening": 0.0649, "electrons": "32 σ, 36 π, 12 δ, 1 φ", "spin": 1, "S²": 0.75, "highest_filled_level_eV": -4.67, "dipole_D": 0.44, "starts_tried": 16}, {"distance_Å": 0.5, "screening": 0.0516, "electrons": "32 σ, 36 π, 13 δ", "spin": 1, "S²": 0.77, "highest_filled_level_eV": -2.88, "dipole_D": -0.24, "next_configuration_eV": 0.75, "starts_tried": 12}, {"distance_Å": 0.6, "screening": 0.0332, "electrons": "33 σ, 36 π, 12 δ", "spin": 1, "S²": 0.76, "highest_filled_level_eV": -2.5, "dipole_D": 1.37, "next_configuration_eV": 0.38, "starts_tried": 9}, {"distance_Å": 0.7, "screening": 0.0225, "electrons": "33 σ, 36 π, 12 δ", "spin": 1, "S²": 0.76, "highest_filled_level_eV": -2.65, "dipole_D": 1.23, "starts_tried": 8}, {"distance_Å": 0.8, "screening": 0.0158, "electrons": "33 σ, 36 π, 12 δ", "spin": 1, "S²": 0.76, "highest_filled_level_eV": -3.89, "dipole_D": 2.84, "starts_tried": 6}, {"distance_Å": 0.9, "screening": 0.0108, "electrons": "33 σ, 36 π, 12 δ", "spin": 1, "S²": 0.75, "highest_filled_level_eV": -3.02, "dipole_D": 2.4, "starts_tried": 6}, {"distance_Å": 1.0, "screening": 0.00726, "electrons": "33 σ, 36 π, 12 δ", "spin": 1, "S²": 0.75, "highest_filled_level_eV": -3.14, "dipole_D": 1.49, "starts_tried": 7}, {"distance_Å": 1.1, "screening": 0.00494, "electrons": "33 σ, 36 π, 12 δ", "spin": 1, "S²": 0.76, "highest_filled_level_eV": -4.17, "dipole_D": 1.21, "starts_tried": 12}, {"distance_Å": 1.2, "screening": 0.00338, "electrons": "34 σ, 36 π, 11 δ", "spin": 1, "S²": 0.75, "highest_filled_level_eV": -3.92, "dipole_D": 0.7, "next_configuration_eV": 0.65, "starts_tried": 36}, {"distance_Å": 1.3, "screening": 0.00224, "electrons": "34 σ, 36 π, 11 δ", "spin": 1, "S²": 0.75, "highest_filled_level_eV": -3.16, "dipole_D": 1.06, "spin_in_other_methods": {"Hartree–Fock": 3}, "starts_tried": 37}, {"distance_Å": 1.4, "screening": 0.00145, "electrons": "34 σ, 36 π, 11 δ", "spin": 1, "S²": 0.75, "highest_filled_level_eV": -2.61, "dipole_D": 1.07, "spin_in_other_methods": {"Hartree–Fock": 3}, "starts_tried": 37}, {"distance_Å": 1.5, "screening": 0.000895, "electrons": "34 σ, 36 π, 11 δ", "spin": 1, "S²": 0.75, "highest_filled_level_eV": -2.26, "dipole_D": 1.06, "spin_in_other_methods": {"Hartree–Fock": 3}, "next_configuration_eV": 0.71, "starts_tried": 38}, {"distance_Å": 1.6, "screening": 0.000517, "electrons": "34 σ, 36 π, 11 δ", "spin": 1, "S²": 0.76, "highest_filled_level_eV": -2.03, "dipole_D": 1.19, "spin_in_other_methods": {"PBE0": 3, "ωB97M-V": 3, "Hartree–Fock": 3}, "next_configuration_eV": 0.21, "starts_tried": 44}, {"distance_Å": 1.8, "screening": 7.37e-05, "electrons": "35 σ, 36 π, 10 δ", "spin": 3, "S²": 3.82, "highest_filled_level_eV": -3.04, "dipole_D": 4.12, "spin_in_other_methods": {"MP2": 1}, "next_configuration_eV": 0.66, "starts_tried": 56}, {"distance_Å": 2.0, "screening": -9.41e-05, "electrons": "35 σ, 36 π, 10 δ", "spin": 3, "S²": 4.08, "highest_filled_level_eV": -3.42, "dipole_D": 4.23, "next_configuration_eV": 0.91, "starts_tried": 40}, {"distance_Å": 2.2, "screening": -0.000145, "electrons": "35 σ, 36 π, 10 δ", "spin": 3, "S²": 4.65, "highest_filled_level_eV": -3.52, "dipole_D": 3.04, "next_configuration_eV": 0.61, "starts_tried": 38}]}, "convergence_with_the_basis": [{"distance_Å": 0.45, "r²SCAN_eV": {"double_zeta": 2898.8, "triple_zeta": 2842.1, "quadruple_zeta": 2831.5}, "triple_over_quadruple_in_%": 0.4}, {"distance_Å": 0.9, "r²SCAN_eV": {"double_zeta": 243.3, "triple_zeta": 235.8, "quadruple_zeta": 234.9}, "triple_over_quadruple_in_%": 0.4}, {"distance_Å": 1.3, "r²SCAN_eV": {"double_zeta": 34.93, "triple_zeta": 33.99, "quadruple_zeta": 33.75}, "triple_over_quadruple_in_%": 0.7}, {"distance_Å": 1.6, "r²SCAN_eV": {"double_zeta": 6.569, "triple_zeta": 6.371, "quadruple_zeta": 6.239}, "triple_over_quadruple_in_%": 2.1}], "against_VASP": {"about": "How close VASP's PAW files can come. These are other runs than those above: r²SCAN without spin and with Fermi smearing of 0.3 eV, for the pair and its atoms, so that both codes treat spin and occupations alike. The values are free energies. VASP had its PBE-made files, a cubic box of 11 Å and the stated cutoff. Its error is against PySCF with all electrons, and includes those of its frozen cores, its overlapping spheres, its cutoff and its box, and that of PySCF's basis. The box's reached 3.5% in tests with Cs, at 3 eV. VASP's error is given as a percentage only where the all-electron repulsion is over 3 eV. A null is a run that didn't converge or finish, as VASP's may not where its spheres overlap far.", "values": [{"distance_Å": 1.0, "all_electrons_eV": 138.5, "VASP_eV": {"Cr and La_s at 400 eV": 117.8, "Cr_pv and La at 400 eV": 114.5, "Cr_sv_GW and La_GW at 900 eV": 145.0}, "error_in_%": {"Cr and La_s at 400 eV": -14.9, "Cr_pv and La at 400 eV": -17.3, "Cr_sv_GW and La_GW at 900 eV": 4.7}}, {"distance_Å": 1.1, "all_electrons_eV": 84.23, "VASP_eV": {"Cr and La_s at 400 eV": 81.6, "Cr_pv and La at 400 eV": 78.2, "Cr_sv_GW and La_GW at 900 eV": 89.88}, "error_in_%": {"Cr and La_s at 400 eV": -3.1, "Cr_pv and La at 400 eV": -7.2, "Cr_sv_GW and La_GW at 900 eV": 6.7}}, {"distance_Å": 1.2, "all_electrons_eV": 50.99, "VASP_eV": {"Cr and La_s at 400 eV": 56.04, "Cr_pv and La at 400 eV": 54.3, "Cr_sv_GW and La_GW at 900 eV": 54.22}, "error_in_%": {"Cr and La_s at 400 eV": 9.9, "Cr_pv and La at 400 eV": 6.5, "Cr_sv_GW and La_GW at 900 eV": 6.3}}, {"distance_Å": 1.3, "all_electrons_eV": 29.51, "VASP_eV": {"Cr and La_s at 400 eV": 37.41, "Cr_pv and La at 400 eV": 34.89, "Cr_sv_GW and La_GW at 900 eV": 31.15}, "error_in_%": {"Cr and La_s at 400 eV": 26.7, "Cr_pv and La at 400 eV": 18.2, "Cr_sv_GW and La_GW at 900 eV": 5.5}}, {"distance_Å": 1.4, "all_electrons_eV": 15.89, "VASP_eV": {"Cr and La_s at 400 eV": 23.83, "Cr_pv and La at 400 eV": 20.08, "Cr_sv_GW and La_GW at 900 eV": 16.57}, "error_in_%": {"Cr and La_s at 400 eV": 50.0, "Cr_pv and La at 400 eV": 26.4, "Cr_sv_GW and La_GW at 900 eV": 4.3}}, {"distance_Å": 1.5, "all_electrons_eV": 7.207, "VASP_eV": {"Cr and La_s at 400 eV": 13.98, "Cr_pv and La at 400 eV": 9.795, "Cr_sv_GW and La_GW at 900 eV": 7.38}, "error_in_%": {"Cr and La_s at 400 eV": 94.0, "Cr_pv and La at 400 eV": 35.9, "Cr_sv_GW and La_GW at 900 eV": 2.4}}, {"distance_Å": 1.6, "all_electrons_eV": 1.746, "VASP_eV": {"Cr and La_s at 400 eV": 6.914, "Cr_pv and La at 400 eV": 3.187, "Cr_sv_GW and La_GW at 900 eV": 1.696}}, {"distance_Å": 1.8, "all_electrons_eV": -3.407, "VASP_eV": {"Cr and La_s at 400 eV": -1.078, "Cr_pv and La at 400 eV": -2.968, "Cr_sv_GW and La_GW at 900 eV": -3.484}}, {"distance_Å": 2.0, "all_electrons_eV": -4.657, "VASP_eV": {"Cr and La_s at 400 eV": -3.941, "Cr_pv and La at 400 eV": -4.465, "Cr_sv_GW and La_GW at 900 eV": -4.663}}, {"distance_Å": 2.2, "all_electrons_eV": -4.52, "VASP_eV": {"Cr and La_s at 400 eV": -4.398, "Cr_pv and La at 400 eV": -4.396, "Cr_sv_GW and La_GW at 900 eV": -4.487}}]}, "notes_on_the_results": {"doubts": ["At 1.6 Å a coupled-cluster amplitude is over 0.25, so one determinant describes the pair poorly, and MP2 and CCSD(T) are less sure there.", "At 1.3, 1.4, 1.5, 1.6 Å MP2 is over 1.5 eV and over 10% from CCSD(T), so its second order isn't enough there."]}, "run_times": ["a free atom's levels in PySCF, in r²SCAN and then Hartree–Fock, to choose its frozen core, 2 runs (1 atoms): 7 to 38 s each on 16 vCPUs (AMD EPYC).", "all-electron runs of a free atom in PySCF: a search of its configurations in r²SCAN, and then LDA, PBE0, ωB97M-V, Hartree–Fock, MP2 and CCSD(T), 2 runs (1 atoms): 36 to 257 s each on 16 vCPUs (AMD EPYC).", "all-electron runs of the pair at each distance in PySCF: a search of its configurations in r²SCAN, and then LDA, PBE0, ωB97M-V, Hartree–Fock, MP2 and CCSD(T) (2 atoms): 8,345 s on 32 vCPUs (Intel Xeon).", "a search of the pair's configurations, in all-electron Hartree–Fock in PySCF (2 atoms): 5,404 s on 16 vCPUs (AMD EPYC).", "all-electron runs of a free atom in PySCF, from each high-spin filling of its s and d orbitals: r²SCAN, LDA, PBE0, ωB97M-V, Hartree–Fock, MP2 and CCSD(T), 2 runs (1 atoms): 90 to 652 s each on 16 vCPUs (AMD EPYC, Intel Xeon).", "a wider search of the pair's configurations, in all-electron r²SCAN in PySCF (2 atoms): 1,592 s on 32 vCPUs (Intel Xeon).", "all-electron r²SCAN single points without spin in PySCF, of the pair and its atoms (2 atoms): 393 s on 16 vCPUs (AMD EPYC)."]}